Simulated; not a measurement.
{"formula": "Ca3Sn2Si4O14", "space_group": "C2/c", "property": "refractive index and optical absorption", "method": {"name": "r²SCAN by independent particles, moved to HSE06's gap, without excitons, local fields, phonons or spin–orbit coupling", "program": "dft", "known_error": "In our tests on 54 crystals with direct gaps over 1.2 eV, it missed the refractive index measured below the gap by 3% on average, while Abbe numbers were about a quarter too high, and absorption near the edge was often only half the measured."}, "notes": ["The remaining notes are on the crystal's structure and ground state.", "The gap in r²SCAN is typically 20 to 30% too narrow, by our tests."], "caution": "The crystal's structure or ground state is in some doubt; see the notes after the results.", "structure": {"cell": {"a": 16.201, "b": 7.457, "c": 11.415, "beta": 119.66}, "sites": [["Ca", "4e", 0, 0.3343, 0.25], ["Ca", "8f", 0.2357, 0.0171, 0.5068], ["Sn", "4a", 0, 0, 0], ["Sn", "4e", 0, 0.8069, 0.25], ["Si", "8f", 0.1262, 0.3859, 0.0812], ["Si", "8f", 0.1947, 0.2664, 0.7078], ["O", "8f", 0.0495, 0.253, 0.0849], ["O", "8f", 0.071, 0.0065, 0.397], ["O", "8f", 0.1057, 0.4835, 0.9453], ["O", "8f", 0.1125, 0.1174, 0.6701], ["O", "8f", 0.1518, 0.468, 0.705], ["O", "8f", 0.2287, 0.2709, 0.128], ["O", "8f", 0.2498, 0.2641, 0.6254]], "relaxed_in": "r²SCAN", "starting_structure": "a calculated one from the Materials Project"}, "values": {"refractive_index_at_long_wavelengths": 1.77, "electronic_permittivity": 3.14, "refractive_index_at_589_nm": 1.8, "refractive_index_at_589_nm_by_polarisation": {"along b": 1.79, "at 44° from a": 1.79, "at 15° from c": 1.83}, "birefringence_at_long_wavelengths": 0.044, "birefringence_at_589_nm": 0.046, "abbe_number": 35, "onset_of_direct_absorption_at_1_per_μm_eV": 4.53, "onset_above_band_gap_eV": 0.18, "onset_of_direct_absorption_at_10_per_μm_eV": 4.66, "direct_absorption_at_589_nm_per_μm": 0, "efficiency_of_an_ideal_solar_cell_0.5_μm_thick_by_direct_absorption_percent": 0.0}, "ground_state": {"method": "r²SCAN", "program": "dft", "energy_above_hull_meV_per_atom": 75, "magnetic_order": "none"}, "notes_on_the_results": {"notes": ["Every transition is moved up by 0.74 eV, which makes the least direct gap 4.36 eV, as in HSE06. That is also its band gap, to within 0.02 eV.", "The transition across r²SCAN's least direct gap, at Γ, is weak: its Kane energy 2|p|²/m is 0.10 eV, as a mean over polarisations. The first transition at that point whose mean Kane energy is 1 eV or more lies 1.56 eV higher.", "Some polarisation reaches 1 per μm at 4.38 eV, and at 4.63 eV all of them do, a spread of 0.25 eV. The first polarisation lies along b and the last at 5° from a, 90° apart.", "Up to 11 eV, the mean ε₂, smoothed by 0.1 eV, has peaks of 1.5 at 4.8 eV, 1.5 at 5.2 eV, 1.2 at 5.8 eV and 2.6 at 8.2 eV.", "The onsets share the error of HSE06's gap. In our tests on crystals other than halides to which it gave 4 to 6 eV, HSE06 missed 14 measured band gaps by 0.4 eV on average, nearly always too narrow, and 28 edges of absorption by as much, either way.", "The remaining notes are on the crystal's structure and ground state.", "Learned potentials relaxed some other structures of this formula and put them higher, and DFT didn't calculate them, so one may still be lower."]}, "run_times": {"this_property": ["HSE06 single point with band energies (46 atoms, 12 k-points, bands at 6 k-points): 35 s on 16 vCPUs (AMD EPYC).", "r²SCAN single point with independent-particle optics (46 atoms, 30 k-points, 319 bands, k·p interpolation between the k-points): 51 s on 16 vCPUs (AMD EPYC).", "r²SCAN single point with independent-particle optics (46 atoms, 30 k-points, 1 k-point for the optics, 107 empty bands): 18 s on 16 vCPUs (AMD EPYC).", "Together these used 28 vCPU-minutes."]}}